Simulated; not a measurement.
{"title": "The residual resistivity of TaN (WC type) with H on sites of N, 5.9 for each 100 of all its sites, which is 12% of its N sites", "composition, at.%": {"Ta": 50.0, "N": 44.1, "H": 5.9}, "the perfect crystal": "TaN (WC type), P-6m2 (187)", "series": ["The residual resistivity of TaN (WC type) with H on sites of N", "The residual resistivity of TaN (WC type) with defects, about 6 for each 100 of all the crystal's sites", "The residual resistivity of nitrides with H on sites of N, about 6 for each 100 of all the crystal's sites"], "method": "The Kubo–Greenwood formula, summed by our own script on the levels and velocities of plane-wave PAW DFT in VASP 6.6.1, in r²SCAN, PBEsol and LDA, all on structures that PBEsol relaxed at 520 eV on 2×2×2 k-points. Each method has one self-consistent run on each cell, on 8 other inequivalent k-points, at 400 eV, with a Gaussian smearing of 0.1 eV and the PBE PAW datasets H, N and Ta. The runs have no spin, and no moments were tried. A periodic cell conducts perfectly by itself, so each one's conductivity, as a mean over directions, was summed with an added scattering rate η of 0.1 to 0.5 eV (a Lorentzian's half width), and fitted to 1/(ρ + aη) + cη. The result is the cells' mean ρ, and the extrapolation is our own. The atoms are at rest, so it leaves out phonons, as well as grain boundaries, surfaces, spin–orbit coupling and localisation beyond the cell.", "structures found by": "Three supercells of different shapes each had 102 Ta and 102 N sites. In each, 12 random N atoms were replaced by H. Each cell was shaken and relaxed on the learned potential PET-MAD, and PBEsol then relaxed its atoms and its cell. The disorder is frozen in, and wasn't annealed. We didn't calculate whether the crystal would hold so much, or would hold it in this form, so a real film may instead have other defects, clusters or a second phase.", "our tests": "We compared about 680 of our results with about 3 defects for each 100 sites, in PBEsol, with the dilute limit by another method and program, which they needn't match exactly. In hosts with ample carriers, about 530 defects with no spin gave a median of 0.99 times that limit, with four fifths between 0.78 and 1.22 times, and all between 0.3 and 2.5. Another 70 weak scatterers, whose limit is under 5 µΩ·cm, gave 0.8 to 2.3 times, and 34 that were run with spin 0.2 to 1.9. In semimetals and other hosts with few carriers, 46 gave 0.1 to 3.3 times. That leaves out the cases that we call unresolved and ten whose guests lay in another place, and no larger amount was compared. The functionals share these errors, so their spread is no bound on them.", "lab check": "This method narrowly passed its lab check on crystals. r²SCAN (or PBEsol, for three with moments) was off by a factor of 1.32 on average, where our limit for passing is 1.35, against the measured residual resistivities of 21 crystals with 2 to 26% of vacancies or solutes. It gave 0.6 to 1.3 times the measured value, but 3.5 times for one nitride whose perfect crystal is unstable. It put in the right order all ten pairs that differ only in amount, and whose measured values differ by over 20%. None had interstitials or exchanged atoms, and none was of NiAl, TiN, Ru, Mo, Rh or Ir.", "doubts": ["Some of these results are doubtful; see the notes after them."], "results": {"r²SCAN": {"the residual resistivity, in µΩ·cm": 715, "the same from each cell alone, µΩ·cm": [882, 825, 437], "the same from η of 0.2 to 0.6 eV, µΩ·cm": 696, "the same for the perfect crystal, which should give zero, µΩ·cm": 268.8, "states at the Fermi level, per eV and atom": 0.21}, "PBEsol": {"the residual resistivity, in µΩ·cm": 634, "the same from each cell alone, µΩ·cm": [778, 728, 398], "the same from η of 0.2 to 0.6 eV, µΩ·cm": 615, "the same for the perfect crystal, which should give zero, µΩ·cm": 179.2, "states at the Fermi level, per eV and atom": 0.23, "the perfect crystal's states there": 0.033}, "LDA": {"the residual resistivity, in µΩ·cm": 620, "the same from each cell alone, µΩ·cm": [759, 715, 386], "the same from η of 0.2 to 0.6 eV, µΩ·cm": 603, "the same for the perfect crystal, which should give zero, µΩ·cm": 178.3, "states at the Fermi level, per eV and atom": 0.23, "the perfect crystal's states there": 0.033}}, "the methods' range, as % of their mean": 14, "the resistivity over the number of defects for each 100 of all the sites, µΩ·cm": {"r²SCAN": 120, "PBEsol": 110, "LDA": 110}, "each element's rough share of the states at the Fermi level within the atoms' spheres, in r²SCAN, %": {"Ta": 93, "N": 6, "H": 1}, "the relaxed cells, in PBEsol": {"density, g/cm³": 15.1, "the perfect crystal's density, g/cm³": 15.2, "swelling over the perfect crystal with as many sites, % by volume (unsure by 0.5 points or more)": 0.2, "the largest principal strain of any cell against the perfect crystal, at equal volumes, % (unsure by up to 2 points)": 0.3, "rms move of the atoms from their sites, Å": 0.16, "shortest and typical distance from an atom of the first element to the nearest of the second, Å": {"H–H": [1.86, 3.0], "H–N": [2.18, 2.62], "H–Ta": [1.87, 2.04], "N–N": [2.85, 2.87], "N–Ta": [2.17, 2.2], "Ta–Ta": [2.76, 2.87]}}, "the first cell": {"vectors, Å": [[8.78, -0.016, -8.619], [5.829, 10.123, 5.741], [7.33, -7.621, 8.618]], "atoms, Å": [["H", 4.28, -1.27, 4.36], ["H", 5.99, 3.38, 4.38], ["H", 11.57, -2.4, -1.44], ["H", 8.62, 3.66, 1.48], ["H", 7.57, 5.92, 7.04], ["H", 12.6, -0.83, -1.42], ["H", 11.8, 3.27, 4.23], ["H", 11.52, 3.28, 7.21], ["H", 3.79, -3.77, 4.19], ["H", 8.95, 8.43, 4.35], ["H", 7.07, -4.02, 1.59], ["H", 11.22, -1.73, -4.4], ["N", 1.47, 0.86, 1.43], ["N", 7.38, -4.25, 7.21], ["N", 4.4, 0.85, -1.44], ["N", 4.4, 0.87, 1.42], ["N", 4.44, 0.9, 4.27], ["N", 10.27, -4.25, 4.3], ["N", 10.28, -4.24, 7.18], ["N", 2.93, 3.39, 1.43], ["N", 8.79, -1.69, 1.44], ["N", 8.8, -1.71, 4.32], ["N", 8.82, -1.71, 7.19], ["N", 7.33, 0.83, -4.3], ["N", 7.34, 0.83, -1.45], ["N", 7.33, 0.84, 1.41], ["N", 7.34, 0.81, 4.3], ["N", 7.32, 0.81, 7.18], ["N", 5.86, 3.38, 1.43], ["N", 4.39, 5.92, 4.31], ["N", 13.19, -4.25, 1.43], ["N", 13.19, -4.25, 4.3], ["N", 5.86, 3.38, -1.45], ["N", 11.73, -1.72, 1.42], ["N", 11.72, -1.72, 4.29], ["N", 11.73, -1.7, 7.17], ["N", 11.72, -1.7, 10.04], ["N", 10.26, 0.84, -4.32], ["N", 10.26, 0.85, -1.44], ["N", 10.24, 0.81, 1.44], ["N", 10.25, 0.79, 4.31], ["N", 10.25, 0.83, 7.18], ["N", 10.25, 0.83, 10.05], ["N", 8.79, 3.37, -1.44], ["N", 8.8, 3.35, 4.31], ["N", 8.77, 3.35, 7.19], ["N", 7.31, 5.92, 1.42], ["N", 7.32, 5.92, 4.31], ["N", 16.12, -4.26, 1.44], ["N", 8.79, 3.37, -4.31], ["N", 14.7, -1.74, -1.43], ["N", 14.65, -1.73, 1.43], ["N", 14.65, -1.72, 4.3], ["N", 14.64, -1.71, 7.17], ["N", 13.2, 0.8, 1.43], ["N", 13.18, 0.8, 4.28], ["N", 13.18, 0.84, 7.17], ["N", 13.17, 0.83, 10.03], ["N", 5.83, 8.45, 4.29], ["N", 11.72, 3.38, -4.32], ["N", 11.7, 3.38, -1.44], ["N", 11.7, 3.35, 1.44], ["N", 11.71, 3.35, 10.08], ["N", 10.25, 5.9, -1.44], ["N", 10.24, 5.9, 1.45], ["N", 10.28, 5.91, 4.33], ["N", 10.2, 5.92, 7.22], ["N", 2.92, -1.66, 1.42], ["N", 17.58, -1.72, 1.43], ["N", 17.58, -1.72, 4.31], ["N", 16.11, 0.81, 1.43], ["N", 16.11, 0.8, 4.3], ["N", 16.11, 0.81, 7.18], ["N", 8.77, 8.44, 1.43], ["N", 14.63, 3.35, -1.43], ["N", 14.63, 3.33, 1.43], ["N", 14.65, 3.33, 4.28], ["N", 14.66, 3.33, 7.16], ["N", 14.64, 3.35, 10.03], ["N", 8.81, -6.77, 7.18], ["N", 13.15, 5.9, -1.42], ["N", 13.14, 5.89, 1.45], ["N", 13.16, 5.88, 4.33], ["N", 7.39, -4.25, 4.35], ["N", 11.7, 8.43, 1.43], ["N", 5.88, -1.7, -1.44], ["N", 5.89, -1.65, 1.42], ["N", 19.03, 0.8, 4.31], ["N", 11.7, 8.43, -1.43], ["N", 17.54, 3.35, 1.44], ["N", 17.57, 3.33, 4.3], ["N", 17.57, 3.34, 7.17], ["N", 11.74, -6.78, 4.3], ["N", 16.04, 5.86, 1.43], ["N", 16.09, 5.84, 4.28], ["N", 10.26, -4.27, 1.43], ["N", 14.6, 8.45, -1.44], ["N", 8.77, -1.7, -4.3], ["N", 8.81, -1.71, -1.45], ["N", 20.49, 3.32, 4.32], ["N", 14.66, -6.79, 1.44], ["N", 13.21, -4.29, -1.42], ["Ta", 0.02, 0.0, 0.0], ["Ta", 5.94, -5.11, 5.78], ["Ta", 4.39, -2.45, 2.85], ["Ta", 10.27, -7.62, 5.74], ["Ta", 2.94, 0.01, 0.0], ["Ta", 2.94, 0.03, 2.87], ["Ta", 8.77, -5.1, 2.86], ["Ta", 8.83, -5.09, 5.75], ["Ta", 8.81, -5.09, 8.62], ["Ta", 7.34, -2.52, 0.01], ["Ta", 7.29, -2.53, 2.9], ["Ta", 7.38, -2.59, 5.76], ["Ta", 5.87, -0.01, -5.74], ["Ta", 5.86, -0.01, -2.87], ["Ta", 5.86, 0.0, -0.01], ["Ta", 5.87, 0.04, 2.84], ["Ta", 5.88, -0.05, 5.7], ["Ta", 4.41, 2.54, -0.01], ["Ta", 4.39, 2.55, 2.86], ["Ta", 2.94, 5.07, 2.87], ["Ta", 11.74, -5.1, -0.01], ["Ta", 11.73, -5.09, 2.86], ["Ta", 11.74, -5.09, 5.74], ["Ta", 10.25, -2.59, -2.9], ["Ta", 10.24, -2.58, -0.02], ["Ta", 10.25, -2.57, 2.86], ["Ta", 10.28, -2.56, 5.74], ["Ta", 10.27, -2.55, 8.61], ["Ta", 8.79, -0.01, -5.74], ["Ta", 8.82, -0.02, -2.88], ["Ta", 8.81, -0.01, -0.01], ["Ta", 8.79, -0.02, 2.87], ["Ta", 8.79, -0.04, 5.74], ["Ta", 8.79, -0.02, 8.61], ["Ta", 7.33, 2.53, -2.87], ["Ta", 7.32, 2.52, -0.01], ["Ta", 7.36, 2.54, 2.86], ["Ta", 7.33, 2.5, 5.75], ["Ta", 5.86, 5.07, 0.0], ["Ta", 5.86, 5.09, 2.88], ["Ta", 5.9, 5.09, 5.78], ["Ta", 14.66, -5.11, 0.01], ["Ta", 14.66, -5.1, 2.87], ["Ta", 13.33, -2.66, -2.97], ["Ta", 13.21, -2.58, -0.03], ["Ta", 13.18, -2.57, 2.86], ["Ta", 13.19, -2.56, 5.73], ["Ta", 11.79, 0.1, -2.84], ["Ta", 11.72, 0.02, -0.01], ["Ta", 11.72, -0.04, 2.86], ["Ta", 11.72, -0.01, 5.73], ["Ta", 11.71, 0.0, 8.61], ["Ta", 11.71, -0.02, 11.48], ["Ta", 10.25, 2.53, -5.75], ["Ta", 10.25, 2.54, -2.87], ["Ta", 10.26, 2.5, 0.01], ["Ta", 10.26, 2.5, 2.88], ["Ta", 10.23, 2.5, 5.74], ["Ta", 10.22, 2.53, 8.63], ["Ta", 8.78, 5.06, -2.87], ["Ta", 8.77, 5.07, 0.0], ["Ta", 8.78, 5.1, 2.89], ["Ta", 8.84, 5.03, 5.73], ["Ta", 8.72, 5.05, 8.6], ["Ta", 7.28, 7.59, 2.86], ["Ta", 7.32, 7.62, 5.72], ["Ta", 16.13, -2.57, 0.0], ["Ta", 16.12, -2.57, 2.87], ["Ta", 14.65, -0.06, -0.01], ["Ta", 14.65, -0.04, 2.86], ["Ta", 14.64, -0.03, 5.74], ["Ta", 14.64, -0.01, 8.61], ["Ta", 13.19, 2.54, -2.89], ["Ta", 13.15, 2.51, -0.01], ["Ta", 13.19, 2.48, 2.84], ["Ta", 13.2, 2.51, 5.7], ["Ta", 13.17, 2.55, 8.6], ["Ta", 13.18, 2.5, 11.48], ["Ta", 11.72, 5.06, -2.87], ["Ta", 11.68, 5.04, 0.01], ["Ta", 11.69, 5.05, 2.9], ["Ta", 11.77, 5.11, 5.94], ["Ta", 11.59, 5.15, 8.77], ["Ta", 10.23, 7.59, 0.0], ["Ta", 10.25, 7.58, 2.88], ["Ta", 10.26, 7.57, 5.76], ["Ta", 17.57, -0.04, 2.87], ["Ta", 17.57, -0.04, 5.74], ["Ta", 16.08, 2.49, 0.0], ["Ta", 16.11, 2.49, 2.86], ["Ta", 16.12, 2.49, 5.74], ["Ta", 16.1, 2.5, 8.61], ["Ta", 14.58, 5.02, 0.01], ["Ta", 14.61, 5.02, 2.87], ["Ta", 14.65, 4.98, 5.71], ["Ta", 13.17, 7.58, -2.87], ["Ta", 13.16, 7.58, 0.0], ["Ta", 13.16, 7.57, 2.88], ["Ta", 19.03, 2.5, 2.87], ["Ta", 19.03, 2.49, 5.75], ["Ta", 17.56, 5.04, 2.86], ["Ta", 16.04, 7.57, -0.04]]}, "notes_on_the_results": {"doubts": ["In r²SCAN, PBEsol and LDA the cells differ so much that the value is over 15% unsure.", "The perfect crystal should give zero, but gives 270 µΩ·cm in r²SCAN, 180 µΩ·cm in PBEsol and 180 µΩ·cm in LDA, as the fit can take low transitions between a crystal's own bands for scattering. So the method may not resolve this value, which could be much too high.", "The perfect crystal has few or slow carriers, which so few k-points sample poorly, so with few or weak defects the value may be off severalfold."]}, "run_times": ["relaxations with the learned potential PET-MAD, and not DFT, 4 runs (204 atoms): 33 to 112 s each on 4 vCPUs (AMD EPYC).", "PBEsol relaxation, in VASP, 10 runs (204 atoms): 820 to 3,800 s each on 32 vCPUs (AMD EPYC, Intel Xeon).", "r²SCAN single point with optical matrix elements, in VASP, 6 runs (204 atoms): 1,203 to 2,278 s each on 32 vCPUs (AMD EPYC).", "PBEsol single point with optical matrix elements, in VASP, 6 runs (204 atoms): 705 to 1,326 s each on 32 vCPUs (AMD EPYC, Intel Xeon).", "LDA single point with optical matrix elements, in VASP, 6 runs (204 atoms): 591 to 1,245 s each on 32 vCPUs (AMD EPYC, Intel Xeon)."]}